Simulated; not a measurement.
{"formula": "In3Te", "space_group": "Imm2", "property": "electric field gradients and quadrupole couplings", "method": {"name": "r²SCAN+rVV10", "program": "dft", "known_error": "In our tests on 74 crystals, 83 quadrupole couplings of various elements lay typically 10% from the measured ones, and within 25% four times in five, though small ones can be far off."}, "notes": ["The gradients are for atoms at rest. Vzz is the tensor's principal value of largest size. A coupling is the size of eQVzz/h, for the isotope's tabulated quadrupole moment Q (Stone, IAEA, INDC(NDS)-0833, 2021). A site's number counts its element's sites in the structure's order.", "Spin–orbit coupling is left out, which can move the gradients at and beside In and Te. In our tests it moved some heavy elements' by next to nothing, and Bi's in Bi₂Se₃ by over half."], "caution": "Some of these results are doubtful; see the notes after them.", "structure": {"cell": {"a": 4.287, "b": 11.426, "c": 4.712}, "sites": [["In", "2a", 0, 0, 0], ["In", "4d", 0, 0.2481, 0.2646], ["Te", "2b", 0, 0.5, 0.0423]], "relaxed_in": "r²SCAN+rVV10", "starting_structure": "a calculated one from the Alexandria database"}, "values": {"sites": {"In1": {"Vzz_1e21_V_per_m2": -1.71, "asymmetry": 0.99, "isotope": "115In", "quadrupole_coupling_size_MHz": 31.9, "highest_NQR_line_MHz": 4.87}, "In2": {"Vzz_1e21_V_per_m2": -9.49, "asymmetry": 0.37, "Vzz_axis": "at 89° to its shortest bond (to Te)", "isotope": "115In", "quadrupole_coupling_size_MHz": 177, "highest_NQR_line_MHz": 29.2}, "Te": {"Vzz_1e21_V_per_m2": -8.4, "asymmetry": 0.33}}}, "ground_state": {"method": "r²SCAN+rVV10", "program": "dft", "energy_above_hull_meV_per_atom": 73, "magnetic_order": "none"}, "notes_on_the_results": {"notes": ["At In1, a coarser mesh of k-points changes the gradient by 6%.", "By Löwdin's projections, In1's p orbital along the axis of Vzz holds 0.53 electrons, and the two across it 0.51 each on average; In2's p orbital along the axis of Vzz holds 0.66 electrons, and the two across it 0.51 each on average. These counts move charge from anions to cations, so they compare only between sites with like neighbours, and to about 0.03 electron. In our tests an imbalance of under 0.2 electron followed the gradient poorly.", "At Te, a coarser mesh of k-points may change the gradient by up to a quarter, or by 0.04 × 10²¹ V/m² where it is small.", "Where the asymmetry is near 1, Vzz's sign and axis say little."]}, "run_times": {"this_property": ["r²SCAN+rVV10 single point with electric field gradients, 2 runs (4 atoms): 16 s (3,600 k-points) and 33 s (9,000 k-points) on 16 vCPUs (AMD EPYC).", "r²SCAN+rVV10 single point (4 atoms, 1,920 k-points): 16 s on 16 vCPUs (AMD EPYC).", "Together these used 17 vCPU-minutes."]}}